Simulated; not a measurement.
{"formula": "RbAuI3", "space_group": "C2/m", "property": "orbital make-up of the electronic states", "method": {"name": "r²SCAN+rVV10, with Löwdin's projections of the states", "program": "our DFT code", "known_error": "In our tests on 61 crystals, our DFT code and VASP agreed within 0.05 eV on a centre and 1 point on a share nine times in ten, but another choice of orbitals often changes a share by 10 to 60% of itself, and typically moves a centre by 0.1 eV, or by 0.3 for an early metal's d and 0.7 for a metal's p."}, "notes": ["Our DFT code projects the states on free atoms' orbitals, made orthogonal by Löwdin's method, and our own script averages over energy, so counts and shares are approximate.", "A shell's centre is the mean energy of the middle 80% of its filled states, over all its element's atoms, and its marks are the means around their 10% and 90% points. Its count includes its share of the bonds, so a formally empty shell has one too.", "Energies are from the valence-band top, and states are counted down to −12 eV, or −17 for Rb 4p and I 5p. A shell may have gaps between its marks, so its centre is a mean and needn't be a level. Weight in a distant band can pull a mark far out, and the centre too.", "The shares of the highest filled and the lowest empty state are means over any states that are degenerate with them. Those within 0.3 eV can differ, since a flatter band nearby can outweigh that state.", "The rest of the states lies in shells that aren't named, such as most elements' outer s, or in no orbital, as between the atoms. Most metals' empty p shells aren't projected on, so their neighbours' counts and shares take in part of that weight.", "These states are calculated without spin–orbit coupling, which would split Au 5d, I 5p and Rb 4p."], "caution": "The crystal's structure or ground state is in some doubt; see the notes after the results.", "values": {"filled_shells": {"Rb 4p": {"electrons_per_atom": 6.0, "centre_eV": -10.38, "lower_mark_eV": -10.4, "upper_mark_eV": -10.3}, "Au 5d": {"electrons_per_atom": 9.5, "centre_eV": -3.46, "lower_mark_eV": -5.0, "upper_mark_eV": -1.4}, "I 5p": {"electrons_per_atom": 5.4, "centre_eV": -1.75, "lower_mark_eV": -4.3, "upper_mark_eV": -0.5}}, "shares_within_0.3_eV_of_the_valence_band_top_percent": {"I 5p": 70, "Au 5d": 18, "the rest": 12}, "shares_within_0.3_eV_of_the_conduction_band_bottom_percent": {"I 5p": 72, "Au 5d": 23, "the rest": 6}, "shares_of_the_highest_filled_state_percent": {"I 5p": 61, "Au 5d": 23, "the rest": 16}, "shares_of_the_lowest_empty_state_percent": {"I 5p": 74, "Au 5d": 21, "the rest": 5}}, "structure": {"cell": {"a": 13.411, "b": 7.923, "c": 8.559, "beta": 119.11}, "sites": [["Rb", "4i", 0.2265, 0, 0.7223], ["Au", "2a", 0, 0, 0], ["Au", "2d", 0, 0.5, 0.5], ["I", "4i", 0.2221, 0, 0.1485], ["I", "8j", 0.0355, 0.2625, 0.3094]], "relaxed_in": "r²SCAN+rVV10", "starting_structure": "a measured one from the Crystallography Open Database"}, "ground_state": {"method": "r²SCAN+rVV10", "program": "our DFT code", "energy_above_hull_meV_per_atom": 0, "magnetic_order": "none"}, "notes_on_the_results": {"notes": ["The highest energy at which Rb 4p holds most of the states is −10.33 eV, and the next band begins 4.70 eV above that.", "The remaining notes are on the crystal's structure and ground state.", "In our tests on compounds of Rh, Ir, Pd, Pt or Au with oxygen or a halogen, so narrow a gap in r²SCAN+rVV10 was typically 45 to 65% narrower than HSE06's, which may itself be too wide."]}, "run_times": {"this_property": ["Our DFT code, r²SCAN+rVV10 single point with density of states (10 atoms, 100 k-points, 648-point k-mesh for the density of states): 41 s on 16 vCPUs (AMD EPYC)."]}}